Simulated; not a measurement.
{"formula": "RbSrGaF6", "space_group": "P312", "property": "refractive index and optical absorption", "method": {"name": "r²SCAN by independent particles, moved to HSE06's gap, without excitons, local fields, phonons or spin–orbit coupling", "program": "dft", "known_error": "In our tests on 54 crystals with direct gaps over 1.2 eV, it missed the refractive index measured below the gap by 3% on average, while Abbe numbers were about a quarter too high, and absorption near the edge was often only half the measured."}, "notes": ["The onsets rest on HSE06's gap, which is too narrow in such halides, and leave out excitons, which lower a real edge and so take back part of that error. In our tests on five, that gap lay from 1.5 eV under the measured edge of absorption to 0.3 above it.", "The remaining notes are on the crystal's structure and ground state.", "The gap of a halide in r²SCAN is typically 25 to 35% too narrow, by our tests."], "structure": {"cell": {"a": 5.904, "c": 5.675}, "sites": [["Rb", "1a", 0, 0, 0], ["Sr", "1d", "1/3", "2/3", 0.5], ["Ga", "1f", "2/3", "1/3", 0.5], ["F", "6l", 0.406, 0.0624, 0.6901]], "relaxed_in": "r²SCAN", "starting_structure": "a calculated one from the Alexandria database"}, "values": {"refractive_index_at_long_wavelengths": 1.37, "electronic_permittivity": 1.89, "refractive_index_at_589_nm": 1.38, "refractive_index_at_589_nm_by_polarisation": {"across c": 1.39, "along c": 1.37}, "birefringence_at_long_wavelengths": 0.016, "birefringence_at_589_nm": 0.017, "abbe_number": 100, "onset_of_direct_absorption_at_1_per_μm_eV": 8.46, "onset_above_band_gap_eV": 0.36, "onset_of_direct_absorption_at_10_per_μm_eV": 9.02, "direct_absorption_at_589_nm_per_μm": 0, "efficiency_of_an_ideal_solar_cell_0.5_μm_thick_by_direct_absorption_percent": 0.0}, "ground_state": {"method": "r²SCAN", "program": "dft", "energy_above_hull_meV_per_atom": 72, "magnetic_order": "none"}, "notes_on_the_results": {"notes": ["Every transition is moved up by 1.35 eV, which makes the least direct gap 8.10 eV, as in HSE06. That is also its band gap.", "The transition across r²SCAN's least direct gap, at Γ, is weak: its Kane energy 2|p|²/m is 0.01 eV, as a mean over polarisations (0.00 across c and 0.04 along c). The first transition at that point whose mean Kane energy is 1 eV or more lies 0.34 eV higher.", "Direct absorption that is under 1 per μm, but can still matter in a thick piece, begins at the least direct gap of 8.10 eV.", "Some polarisation reaches 1 per μm at 8.43 eV, and at 8.57 eV all of them do, a spread of 0.14 eV. By axis, it is first reached at 8.57 eV across c and 8.43 eV along c.", "Up to 15 eV, the mean ε₂, smoothed by 0.1 eV, has peaks of 0.99 at 11.1 eV, 1.6 at 12.9 eV and 1.4 at 14.5 eV."]}, "run_times": {"this_property": ["HSE06 single point (9 atoms, 4×4×4 k-mesh): 12 s on 16 vCPUs (Intel Xeon).", "r²SCAN single point with independent-particle optics (9 atoms, 5×5×5 k-mesh, 82 bands, k·p interpolation between the k-points): 24 s on 4 vCPUs (AMD EPYC).", "r²SCAN single point with independent-particle optics (9 atoms, 5×5×5 k-mesh, 1 k-point for the optics, 30 empty bands): 9 s on 4 vCPUs (AMD EPYC).", "Together these used 5.4 vCPU-minutes."]}}